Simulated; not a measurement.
{"material": "amorphous Si₅₈C₄₂ at 2.481 g/cm³", "nominal_atomic_percent": {"C": 42.0, "Si": 58.0}, "how_its_cells_were_made": "Learned potentials (NEPs) cooled 6 melts of about 100 atoms (starting temperature 3400 to 3700 K) at 7.6 to 130 K/ps, at the stated density. Of several coolings of each, the amorphous one of lowest energy was annealed by the learned potential PET-MAD. The amorphous ones were 2 from NEP89 and 4 from the NEP fitted to PBEsol. VASP, in r²SCAN+rVV10 without spin, then relaxed each glass's atoms at 0 K. Springs hindered gas molecules from forming while it was hot. The density is an input. So fast a quench leaves far more dangling bonds than a real film has, and the composition may really crystallise or unmix.", "cell": "Number 1 of 6. One cell's values scatter about the glass's.", "atoms_in_the_cell": {"C": 42, "Si": 58}, "structure": {"method": "A learned potential's quench, last relaxed in r²SCAN+rVV10 by our DFT code.", "cubic_cell_side_angstrom": 11.261, "positions_angstrom": {"C": [[4.87, 9.91, 9.18], [4.52, 11.11, 5.7], [4.41, 1.61, 8.61], [5.06, 3.88, 10.88], [8.9, 0.55, 0.57], [4.65, 6.81, 9.87], [2.1, 6.56, 6.25], [0.52, 9.5, 6.9], [10.59, 11.21, 9.07], [6.94, 2.48, 7.26], [3.87, 7.47, 1.53], [9.22, 5.64, 0.09], [5.46, 3.82, 2.84], [2.28, 5.55, 11.09], [1.03, 8.4, 1.63], [4.96, 9.2, 3.72], [0.15, 10.67, 6.26], [7.33, 8.04, 9.91], [5.85, 0.99, 0.11], [8.74, 2.84, 4.48], [5.23, 6.65, 3.96], [7.92, 3.17, 1.3], [4.59, 4.65, 7.69], [8.04, 5.55, 3.3], [6.08, 7.45, 7.25], [7.07, 5.07, 8.94], [0.64, 0.19, 0.84], [2.77, 2.17, 11.26], [9.13, 2.66, 9.55], [7.74, 11.02, 9.11], [1.79, 10.24, 3.64], [0.63, 8.93, 10.14], [11.15, 3.39, 0.58], [8.56, 0.22, 6.16], [6.83, 0.8, 3.23], [3.53, 10.41, 0.91], [7.15, 4.97, 5.77], [5.59, 7.92, 4.3], [10.56, 6.28, 0.05], [10.13, 0.15, 3.51], [6.65, 5.97, 0.69], [2.1, 8.31, 10.2]], "Si": [[0.57, 0.12, 4.56], [3.36, 9.82, 4.79], [8.51, 6.23, 5.05], [3.35, 3.99, 0.31], [8.87, 8.64, 1.57], [7.21, 0.6, 7.44], [10.08, 2.94, 7.8], [4.17, 1.0, 1.0], [5.25, 5.05, 9.46], [7.69, 6.18, 10.31], [10.88, 8.14, 0.36], [1.3, 3.22, 7.61], [5.66, 8.09, 8.89], [9.33, 3.59, 11.26], [2.78, 6.61, 9.55], [7.42, 3.2, 8.94], [1.64, 6.56, 4.45], [1.67, 3.06, 3.2], [1.93, 8.37, 6.17], [5.01, 2.84, 7.22], [0.57, 5.05, 0.08], [8.76, 3.85, 3.0], [6.27, 10.76, 10.29], [7.38, 1.29, 1.33], [6.29, 4.18, 1.11], [8.35, 9.18, 8.78], [11.09, 4.27, 2.38], [8.58, 1.07, 4.36], [0.71, 8.55, 3.52], [8.13, 3.41, 6.1], [6.87, 7.96, 5.73], [4.09, 1.67, 5.3], [5.27, 1.97, 3.21], [9.69, 9.48, 3.66], [10.23, 0.23, 1.65], [2.75, 5.37, 7.49], [4.96, 11.19, 7.66], [1.18, 2.02, 1.0], [10.83, 9.37, 8.61], [1.8, 10.21, 1.74], [5.59, 2.27, 10.06], [10.23, 0.58, 7.2], [8.21, 6.36, 1.65], [6.9, 9.0, 0.34], [2.65, 1.76, 9.34], [3.62, 6.46, 3.1], [8.12, 9.81, 5.44], [1.72, 2.1, 5.36], [2.28, 7.4, 0.67], [5.22, 7.04, 0.37], [6.26, 5.63, 7.25], [3.61, 4.24, 2.59], [6.35, 5.13, 4.04], [4.62, 9.13, 1.84], [0.8, 10.91, 10.24], [3.26, 9.86, 10.26], [6.07, 10.64, 4.36], [9.12, 0.73, 9.99]]}}, "density": {"method": "It's an input.", "g_per_cm3": 2.48}, "pressure": {"method": "The static pressure at that density, in r²SCAN+rVV10 by our DFT code.", "known_error": "It was within 1.5 GPa of VASP's in 19 films. It depends on the quench, and isn't a prediction of a deposited film's stress.", "gpa": -7.2}, "thermal_conductivity": {"method": "Calculated by the harmonic theory of Allen and Feldman, in r²SCAN+rVV10 without spin, by our plane-wave PAW DFT code. That relaxed the cell's atoms again at its volume, to 0.003 eV/Å, and found its force constants by perturbation theory, at 500 eV and the k-point (¼, ¼, ¼). They were interpolated to 4×4×4 wavevectors. The long-ranged forces of the Born charges are left out in this cell, where the filled and empty levels at that k-point, which may be a defect's, lie within 0.5 eV, and the levels there are smeared by 0.05 eV. A mode's diffusivity sums its couplings to the others by the heat flux, and we gave that sum's delta function a Gaussian's standard deviation of 1.5 meV, which is four spacings of the lower half of the modes. The modes have Bose–Einstein statistics, and the structure is frozen at every temperature. Anharmonicity, the long free paths of sound waves, any electrons' heat and a film's interfaces are left out.", "known_error": "It failed its check, and can read far too low. For 17 films of silicon nitride, silicon and carbon at room temperature, it gave a median 0.7 of the measured value, and 0.4 to 1.0 for eight in ten. It told them apart no better than one constant does. Hydrogenated silicon came out at a third of the measured value, and a bulk diamond-like carbon at under a tenth. Three carbon films read 0.8 to 1.5 at room temperature, and 0.4 to 0.9 at 100 K.", "cautions": ["Some of these results are doubtful; see the notes after them."], "at_300_k_w_per_m_k": 0.983, "along_x_y_and_z_at_300_k_w_per_m_k": [0.957, 0.964, 1.03], "by_temperature_w_per_m_k": {"100 K": 0.448, "150 K": 0.675, "200 K": 0.824, "250 K": 0.919, "300 K": 0.983, "400 K": 1.06, "500 K": 1.1, "600 K": 1.12}, "notes_on_the_results": {"cautions": ["In this cell, halving or doubling the Gaussian changes the value at 100 K by 18%."]}}, "run_times": ["r²SCAN+rVV10 relaxation, perturbation theory and Allen–Feldman sums in our DFT code (100 atoms): 552 s on 16 vCPUs (AMD EPYC)."]}